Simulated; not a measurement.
{"series": "Ions by the loss of H from alkanes, in the gas", "what_changes": "the carbon skeleton", "about": "These values are gathered from the members' own records, and the series may have further members that aren't given here. A pair of members is compared in the methods that have both. The methods disagree on it if two put it in opposite orders, each by more than any stated margin, and it's otherwise too close to tell if one is within that margin. Signs are counted likewise. A percentage is null where the mean size is within the margin. Agreement between methods doesn't show that they're right.", "quantities": [{"quantity": "the threshold at 0 K of dissociative attachment, with the electron on what is lost, in eV", "methods_and_checks": ["A threshold is the least energy that an electron has to bring for the parts at rest, with no barrier or resonance calculated, and a negative one means that the step gives out energy. Single points in PySCF, in a triple-zeta basis with diffuse functions (quadruple zeta for CCSD(T)), on ωB97X-D3(BJ) structures, with a shared spin–orbit shift and, unless the value is vertical, zero-point energy. A member may never have been made. Each ion has the lowest form that any start reached. Other isomers weren't searched for, and may lie lower. Thresholds of attachment aren't checked against measurements."], "members": [{"member": "e⁻ + CH4 → CH3 + H⁻", "ωB97M-V": 3.69, "PBE0-D3(BJ)": 3.74, "r²SCAN-D4": 3.57, "B2GP-PLYP-D3(BJ)": 3.85, "CCSD(T)": 3.71}, {"member": "e⁻ + C2H6 → C2H5 + H⁻", "ωB97M-V": 3.5, "PBE0-D3(BJ)": 3.54, "r²SCAN-D4": 3.37, "B2GP-PLYP-D3(BJ)": 3.68, "CCSD(T)": 3.56}, {"member": "e⁻ + C3H8 → iPr + H⁻", "ωB97M-V": 3.37, "PBE0-D3(BJ)": 3.38, "r²SCAN-D4": 3.21, "B2GP-PLYP-D3(BJ)": 3.55, "CCSD(T)": 3.43}, {"member": "e⁻ + C3H8 → nPr + H⁻", "ωB97M-V": 3.52, "PBE0-D3(BJ)": 3.55, "r²SCAN-D4": 3.38, "B2GP-PLYP-D3(BJ)": 3.69, "CCSD(T)": 3.57}, {"member": "e⁻ + c-C3H6 → C3H5 (SMILES [CH]1CC1) + H⁻", "ωB97M-V": 3.85, "PBE0-D3(BJ)": 3.86, "r²SCAN-D4": 3.69, "B2GP-PLYP-D3(BJ)": 4.02, "CCSD(T)": 3.89}, {"member": "e⁻ + n-C4H10 → CH3CHCH2CH3 + H⁻", "ωB97M-V": 3.38, "PBE0-D3(BJ)": 3.39, "r²SCAN-D4": 3.22, "B2GP-PLYP-D3(BJ)": 3.56, "CCSD(T)": 3.45}, {"member": "e⁻ + n-C4H10 → nBu + H⁻", "ωB97M-V": 3.52, "PBE0-D3(BJ)": 3.55, "r²SCAN-D4": 3.38, "B2GP-PLYP-D3(BJ)": 3.69, "CCSD(T)": 3.57}, {"member": "e⁻ + i-C4H10 → iBu + H⁻", "ωB97M-V": 3.55, "PBE0-D3(BJ)": 3.57, "r²SCAN-D4": 3.41, "B2GP-PLYP-D3(BJ)": 3.72, "CCSD(T)": 3.6}, {"member": "e⁻ + i-C4H10 → tBu + H⁻", "ωB97M-V": 3.28, "PBE0-D3(BJ)": 3.27, "r²SCAN-D4": 3.1, "B2GP-PLYP-D3(BJ)": 3.47, "CCSD(T)": 3.38}, {"member": "e⁻ + c-C4H8 → C4H7 (SMILES [CH]1CCC1) + H⁻", "ωB97M-V": 3.43, "PBE0-D3(BJ)": 3.44, "r²SCAN-D4": 3.27, "B2GP-PLYP-D3(BJ)": 3.62, "CCSD(T)": 3.5}, {"member": "e⁻ + n-C5H12 → CH3CH2CH2CH2CH2 + H⁻", "ωB97M-V": 3.53, "PBE0-D3(BJ)": 3.57, "r²SCAN-D4": 3.39, "B2GP-PLYP-D3(BJ)": 3.71, "CCSD(T)": 3.58}, {"member": "e⁻ + n-C5H12 → CH3CH2CHCH2CH3 + H⁻", "ωB97M-V": 3.39, "PBE0-D3(BJ)": 3.4, "r²SCAN-D4": 3.24, "B2GP-PLYP-D3(BJ)": 3.57, "CCSD(T)": 3.46}, {"member": "e⁻ + n-C5H12 → CH3CHCH2CH2CH3 + H⁻", "ωB97M-V": 3.39, "PBE0-D3(BJ)": 3.41, "r²SCAN-D4": 3.24, "B2GP-PLYP-D3(BJ)": 3.58, "CCSD(T)": 3.47}, {"member": "e⁻ + CMe4 → CH2tBu + H⁻", "ωB97M-V": 3.59, "PBE0-D3(BJ)": 3.61, "r²SCAN-D4": 3.44, "B2GP-PLYP-D3(BJ)": 3.75, "CCSD(T)": 3.63}, {"member": "e⁻ + c-C5H10 → C5H9 (SMILES [CH]1CCCC1) + H⁻", "ωB97M-V": 3.29, "PBE0-D3(BJ)": 3.3, "r²SCAN-D4": 3.13, "B2GP-PLYP-D3(BJ)": 3.47, "CCSD(T)": 3.36}, {"member": "e⁻ + n-C6H14 → CH3CH2CHCH2CH2CH3 + H⁻", "ωB97M-V": 3.41, "PBE0-D3(BJ)": 3.42, "r²SCAN-D4": 3.25, "B2GP-PLYP-D3(BJ)": 3.59, "CCSD(T)": 3.48}, {"member": "e⁻ + n-C6H14 → CH3CHCH2CH2CH2CH3 + H⁻", "ωB97M-V": 3.39, "PBE0-D3(BJ)": 3.4, "r²SCAN-D4": 3.23, "B2GP-PLYP-D3(BJ)": 3.57, "CCSD(T)": 3.46}, {"member": "e⁻ + c-C6H12 → C6H11 (SMILES [CH]1CCCCC1) + H⁻", "ωB97M-V": 3.41, "PBE0-D3(BJ)": 3.42, "r²SCAN-D4": 3.25, "B2GP-PLYP-D3(BJ)": 3.59, "CCSD(T)": 3.47}], "agreement": {"margin": 0.05, "all methods": {"on_each_member's_sign": {"agree": 18, "disagree": 0}, "on_each_pair's_order": {"agree": 112, "disagree": 0, "too_close_to_tell": 41}}, "PBE0-D3(BJ) against ωB97M-V": {"on_each_member's_sign": {"agree": 18, "disagree": 0}, "on_each_pair's_order": {"agree": 113, "disagree": 0, "too_close_to_tell": 40}, "mean_difference": 0.0183, "mean_absolute_difference_as_percent_of_the_mean_size": 0.6, "mean_absolute_difference_in_changes_between_members_as_percent_of_their_mean_size": 10.2}, "r²SCAN-D4 against ωB97M-V": {"on_each_member's_sign": {"agree": 18, "disagree": 0}, "on_each_pair's_order": {"agree": 113, "disagree": 0, "too_close_to_tell": 40}, "mean_difference": -0.151, "mean_absolute_difference_as_percent_of_the_mean_size": 4.4, "mean_absolute_difference_in_changes_between_members_as_percent_of_their_mean_size": 10.0}, "B2GP-PLYP-D3(BJ) against ωB97M-V": {"on_each_member's_sign": {"agree": 18, "disagree": 0}, "on_each_pair's_order": {"agree": 113, "disagree": 0, "too_close_to_tell": 40}, "mean_difference": 0.177, "mean_absolute_difference_as_percent_of_the_mean_size": 5.1, "mean_absolute_difference_in_changes_between_members_as_percent_of_their_mean_size": 6.3}, "CCSD(T) against ωB97M-V": {"on_each_member's_sign": {"agree": 18, "disagree": 0}, "on_each_pair's_order": {"agree": 112, "disagree": 0, "too_close_to_tell": 41}, "mean_difference": 0.06, "mean_absolute_difference_as_percent_of_the_mean_size": 1.7, "mean_absolute_difference_in_changes_between_members_as_percent_of_their_mean_size": 12.8}}}, {"quantity": "the threshold at 0 K of dissociative ionisation, in eV", "methods_and_checks": ["A threshold is the least energy that an electron has to bring for the parts at rest, with no barrier or resonance calculated, and a negative one means that the step gives out energy. Single points in PySCF, in a triple-zeta basis with diffuse functions (quadruple zeta for CCSD(T)), on ωB97X-D3(BJ) structures, with a shared spin–orbit shift and, unless the value is vertical, zero-point energy. A member may never have been made. Each ion has the lowest form that any start reached. Other isomers weren't searched for, and may lie lower. The check that follows covers only the members that are marked as within it. On 16 measured thresholds of dissociative ionisation (of halomethanes, three hydrides and three carbonyls), ωB97M-V is off by a mean of 0.25 eV (2.1%), which passes the limit of 3% that was set beforehand, as do its trends."], "members": [{"member": "e⁻ + CH4 → CH3⁺ + H + 2 e⁻", "note": "It's within the check.", "ωB97M-V": 14.19, "PBE0-D3(BJ)": 14.32, "r²SCAN-D4": 14.4, "B2GP-PLYP-D3(BJ)": 14.14, "CCSD(T)": 14.24}, {"member": "e⁻ + C2H6 → C2H5⁺ + H + 2 e⁻", "note": "It's within the check.", "ωB97M-V": 12.26, "PBE0-D3(BJ)": 12.29, "r²SCAN-D4": 12.33, "B2GP-PLYP-D3(BJ)": 12.28, "CCSD(T)": 12.37}, {"member": "e⁻ + C3H8 → iPr⁺ + H + 2 e⁻", "note": "It's within the check.", "ωB97M-V": 11.37, "PBE0-D3(BJ)": 11.34, "r²SCAN-D4": 11.31, "B2GP-PLYP-D3(BJ)": 11.39, "CCSD(T)": 11.57}, {"member": "e⁻ + C3H8 → nPr⁺ (rearranged) + H + 2 e⁻", "note": "nPr⁺ has 1 stretched or broken C–H bond (1.97 Å) and 1 new C–H contact at a bonding distance (1.12 Å). So this value isn't comparable with an intact ion's.", "ωB97M-V": 11.37, "PBE0-D3(BJ)": 11.34, "r²SCAN-D4": 11.31, "B2GP-PLYP-D3(BJ)": 11.39, "CCSD(T)": 11.57}, {"member": "e⁻ + c-C3H6 → C3H5⁺ (from the SMILES [CH]1CC1) (rearranged) + H + 2 e⁻", "note": "C3H5⁺ (from the SMILES [CH]1CC1) has 1 stretched or broken C–C bond (2.35 Å). So this value isn't comparable with an intact ion's.", "ωB97M-V": 11.4, "PBE0-D3(BJ)": 11.49, "r²SCAN-D4": 11.43, "B2GP-PLYP-D3(BJ)": 11.24, "CCSD(T)": 11.42}, {"member": "e⁻ + n-C4H10 → CH3CHCH2CH3⁺ + H + 2 e⁻", "note": "It's within the check.", "ωB97M-V": 11.23, "PBE0-D3(BJ)": 11.17, "r²SCAN-D4": 11.16, "B2GP-PLYP-D3(BJ)": 11.24, "CCSD(T)": 11.42}, {"member": "e⁻ + n-C4H10 → nBu⁺ (rearranged) + H + 2 e⁻", "note": "nBu⁺ has 1 stretched or broken C–H bond (2.02 Å) and 1 new C–H contact at a bonding distance (1.11 Å). So this value isn't comparable with an intact ion's.", "ωB97M-V": 11.23, "PBE0-D3(BJ)": 11.17, "r²SCAN-D4": 11.16, "B2GP-PLYP-D3(BJ)": 11.24, "CCSD(T)": 11.42}, {"member": "e⁻ + i-C4H10 → iBu⁺ (rearranged) + H + 2 e⁻", "note": "iBu⁺ has 1 stretched or broken C–H bond (2.02 Å) and 1 new C–H contact at a bonding distance (1.12 Å). So this value isn't comparable with an intact ion's.", "ωB97M-V": 10.66, "PBE0-D3(BJ)": 10.59, "r²SCAN-D4": 10.56, "B2GP-PLYP-D3(BJ)": 10.68, "CCSD(T)": 10.9}, {"member": "e⁻ + i-C4H10 → tBu⁺ + H + 2 e⁻", "note": "It's within the check.", "ωB97M-V": 10.66, "PBE0-D3(BJ)": 10.59, "r²SCAN-D4": 10.56, "B2GP-PLYP-D3(BJ)": 10.68, "CCSD(T)": 10.9}, {"member": "e⁻ + c-C4H8 → C4H7⁺ (from the SMILES [CH]1CCC1) + H + 2 e⁻", "note": "It's within the check.", "ωB97M-V": 11.05, "PBE0-D3(BJ)": 11.0, "r²SCAN-D4": 10.96, "B2GP-PLYP-D3(BJ)": 11.01, "CCSD(T)": 11.14}, {"member": "e⁻ + n-C5H12 → CH3CH2CH2CH2CH2⁺ (rearranged) + H + 2 e⁻", "note": "CH3CH2CH2CH2CH2⁺ has 1 stretched or broken C–H bond (2.05 Å) and 1 new C–H contact at a bonding distance (1.11 Å). So this value isn't comparable with an intact ion's.", "ωB97M-V": 11.12, "PBE0-D3(BJ)": 11.04, "r²SCAN-D4": 11.03, "B2GP-PLYP-D3(BJ)": 11.12, "CCSD(T)": 11.27}, {"member": "e⁻ + n-C5H12 → CH3CH2CHCH2CH3⁺ + H + 2 e⁻", "note": "It's within the check.", "ωB97M-V": 11.16, "PBE0-D3(BJ)": 11.09, "r²SCAN-D4": 11.06, "B2GP-PLYP-D3(BJ)": 11.14, "CCSD(T)": 11.33}, {"member": "e⁻ + n-C5H12 → CH3CHCH2CH2CH3⁺ + H + 2 e⁻", "note": "It's within the check.", "ωB97M-V": 11.12, "PBE0-D3(BJ)": 11.04, "r²SCAN-D4": 11.03, "B2GP-PLYP-D3(BJ)": 11.12, "CCSD(T)": 11.27}, {"member": "e⁻ + CMe4 → CH2tBu⁺ (rearranged) + H + 2 e⁻", "note": "CH2tBu⁺ has 1 stretched or broken C–C bond (2.40 Å) and 1 new C–C contact at a bonding distance (1.57 Å). So this value isn't comparable with an intact ion's.", "ωB97M-V": 10.71, "PBE0-D3(BJ)": 10.61, "r²SCAN-D4": 10.59, "B2GP-PLYP-D3(BJ)": 10.71, "CCSD(T)": 10.95}, {"member": "e⁻ + c-C5H10 → C5H9⁺ (from the SMILES [CH]1CCCC1) + H + 2 e⁻", "note": "It's within the check.", "ωB97M-V": 11.06, "PBE0-D3(BJ)": 11.01, "r²SCAN-D4": 10.98, "B2GP-PLYP-D3(BJ)": 11.08, "CCSD(T)": 11.26}, {"member": "e⁻ + n-C6H14 → CH3CH2CHCH2CH2CH3⁺ + H + 2 e⁻", "note": "It's within the check.", "ωB97M-V": 11.03, "PBE0-D3(BJ)": 10.94, "r²SCAN-D4": 10.94, "B2GP-PLYP-D3(BJ)": 11.03, "CCSD(T)": 11.18}, {"member": "e⁻ + n-C6H14 → CH3CHCH2CH2CH2CH3⁺ + H + 2 e⁻", "note": "It's within the check.", "ωB97M-V": 11.06, "PBE0-D3(BJ)": 10.97, "r²SCAN-D4": 10.96, "B2GP-PLYP-D3(BJ)": 11.06, "CCSD(T)": 11.21}, {"member": "e⁻ + c-C6H12 → C6H11⁺ (from the SMILES [CH]1CCCCC1) + H + 2 e⁻", "note": "It's within the check.", "ωB97M-V": 11.09, "PBE0-D3(BJ)": 11.01, "r²SCAN-D4": 11.0, "B2GP-PLYP-D3(BJ)": 11.11, "CCSD(T)": 11.31}], "agreement": {"margin": 0.05, "all methods": {"on_each_member's_sign": {"agree": 18, "disagree": 0}, "on_each_pair's_order": {"agree": 125, "disagree": 2, "too_close_to_tell": 26}}, "PBE0-D3(BJ) against ωB97M-V": {"on_each_member's_sign": {"agree": 18, "disagree": 0}, "on_each_pair's_order": {"agree": 128, "disagree": 0, "too_close_to_tell": 25}, "mean_difference": -0.0422, "mean_absolute_difference_as_percent_of_the_mean_size": 0.6, "mean_absolute_difference_in_changes_between_members_as_percent_of_their_mean_size": 9.3}, "r²SCAN-D4 against ωB97M-V": {"on_each_member's_sign": {"agree": 18, "disagree": 0}, "on_each_pair's_order": {"agree": 130, "disagree": 0, "too_close_to_tell": 23}, "mean_difference": -0.0556, "mean_absolute_difference_as_percent_of_the_mean_size": 0.8, "mean_absolute_difference_in_changes_between_members_as_percent_of_their_mean_size": 10.7}, "B2GP-PLYP-D3(BJ) against ωB97M-V": {"on_each_member's_sign": {"agree": 18, "disagree": 0}, "on_each_pair's_order": {"agree": 127, "disagree": 0, "too_close_to_tell": 26}, "mean_difference": -0.00611, "mean_absolute_difference_as_percent_of_the_mean_size": 0.2, "mean_absolute_difference_in_changes_between_members_as_percent_of_their_mean_size": 5.7}, "CCSD(T) against ωB97M-V": {"on_each_member's_sign": {"agree": 18, "disagree": 0}, "on_each_pair's_order": {"agree": 127, "disagree": 0, "too_close_to_tell": 26}, "mean_difference": 0.164, "mean_absolute_difference_as_percent_of_the_mean_size": 1.5, "mean_absolute_difference_in_changes_between_members_as_percent_of_their_mean_size": 10.7}}}, {"quantity": "the threshold at 0 K of dissociative attachment, with the electron on what remains, in eV", "methods_and_checks": ["A threshold is the least energy that an electron has to bring for the parts at rest, with no barrier or resonance calculated, and a negative one means that the step gives out energy. Single points in PySCF, in a triple-zeta basis with diffuse functions (quadruple zeta for CCSD(T)), on ωB97X-D3(BJ) structures, with a shared spin–orbit shift and, unless the value is vertical, zero-point energy. A member may never have been made. Each ion has the lowest form that any start reached. Other isomers weren't searched for, and may lie lower. Thresholds of attachment aren't checked against measurements."], "members": [{"member": "e⁻ + CH4 → CH3⁻ + H", "ωB97M-V": 4.4, "PBE0-D3(BJ)": 4.4, "r²SCAN-D4": 4.38, "B2GP-PLYP-D3(BJ)": 4.41, "CCSD(T)": 4.38}, {"member": "e⁻ + C2H6 → C2H5⁻ + H", "ωB97M-V": 4.51, "PBE0-D3(BJ)": 4.51, "r²SCAN-D4": 4.48, "B2GP-PLYP-D3(BJ)": 4.53, "CCSD(T)": 4.5}, {"member": "e⁻ + C3H8 → iPr⁻ + H", "ωB97M-V": 4.42, "PBE0-D3(BJ)": 4.37, "r²SCAN-D4": 4.31, "B2GP-PLYP-D3(BJ)": 4.41, "CCSD(T)": 4.38}, {"member": "e⁻ + C3H8 → nPr⁻ + H", "ωB97M-V": 4.36, "PBE0-D3(BJ)": 4.32, "r²SCAN-D4": 4.27, "B2GP-PLYP-D3(BJ)": 4.34, "CCSD(T)": 4.31}, {"member": "e⁻ + c-C3H6 → C3H5⁻ (from the SMILES [CH]1CC1) + H", "ωB97M-V": 4.26, "PBE0-D3(BJ)": 4.26, "r²SCAN-D4": 4.22, "B2GP-PLYP-D3(BJ)": 4.27, "CCSD(T)": 4.24}, {"member": "e⁻ + n-C4H10 → CH3CHCH2CH3⁻ + H", "ωB97M-V": 4.32, "PBE0-D3(BJ)": 4.27, "r²SCAN-D4": 4.21, "B2GP-PLYP-D3(BJ)": 4.31, "CCSD(T)": 4.29}, {"member": "e⁻ + n-C4H10 → nBu⁻ + H", "ωB97M-V": 4.31, "PBE0-D3(BJ)": 4.3, "r²SCAN-D4": 4.25, "B2GP-PLYP-D3(BJ)": 4.31, "CCSD(T)": 4.28}, {"member": "e⁻ + i-C4H10 → iBu⁻ + H", "ωB97M-V": 4.24, "PBE0-D3(BJ)": 4.23, "r²SCAN-D4": 4.17, "B2GP-PLYP-D3(BJ)": 4.24, "CCSD(T)": 4.21}, {"member": "e⁻ + i-C4H10 → tBu⁻ + H", "ωB97M-V": 4.18, "PBE0-D3(BJ)": 4.09, "r²SCAN-D4": 4.01, "B2GP-PLYP-D3(BJ)": 4.12, "CCSD(T)": 4.11}, {"member": "e⁻ + c-C4H8 → C4H7⁻ (from the SMILES [CH]1CCC1) + H", "ωB97M-V": 4.31, "PBE0-D3(BJ)": 4.28, "r²SCAN-D4": 4.22, "B2GP-PLYP-D3(BJ)": 4.29, "CCSD(T)": 4.28}, {"member": "e⁻ + n-C5H12 → CH3CH2CH2CH2CH2⁻ + H", "ωB97M-V": 4.31, "PBE0-D3(BJ)": 4.32, "r²SCAN-D4": 4.27, "B2GP-PLYP-D3(BJ)": 4.33, "CCSD(T)": 4.28}, {"member": "e⁻ + n-C5H12 → CH3CH2CHCH2CH3⁻ + H", "ωB97M-V": 4.23, "PBE0-D3(BJ)": 4.18, "r²SCAN-D4": 4.11, "B2GP-PLYP-D3(BJ)": 4.2, "CCSD(T)": 4.19}, {"member": "e⁻ + n-C5H12 → CH3CHCH2CH2CH3⁻ + H", "ωB97M-V": 4.3, "PBE0-D3(BJ)": 4.27, "r²SCAN-D4": 4.2, "B2GP-PLYP-D3(BJ)": 4.3, "CCSD(T)": 4.27}, {"member": "e⁻ + CMe4 → CH2tBu⁻ + H", "ωB97M-V": 4.23, "PBE0-D3(BJ)": 4.23, "r²SCAN-D4": 4.17, "B2GP-PLYP-D3(BJ)": 4.23, "CCSD(T)": 4.2}, {"member": "e⁻ + c-C5H10 → C5H9⁻ (from the SMILES [CH]1CCCC1) + H", "ωB97M-V": 4.26, "PBE0-D3(BJ)": 4.2, "r²SCAN-D4": 4.12, "B2GP-PLYP-D3(BJ)": 4.21, "CCSD(T)": 4.2}, {"member": "e⁻ + n-C6H14 → CH3CH2CHCH2CH2CH3⁻ + H", "ωB97M-V": 4.19, "PBE0-D3(BJ)": 4.15, "r²SCAN-D4": 4.07, "B2GP-PLYP-D3(BJ)": 4.17, "CCSD(T)": 4.15}, {"member": "e⁻ + n-C6H14 → CH3CHCH2CH2CH2CH3⁻ + H", "ωB97M-V": 4.28, "PBE0-D3(BJ)": 4.25, "r²SCAN-D4": 4.18, "B2GP-PLYP-D3(BJ)": 4.28, "CCSD(T)": 4.25}, {"member": "e⁻ + c-C6H12 → C6H11⁻ (from the SMILES [CH]1CCCCC1) + H", "ωB97M-V": 4.21, "PBE0-D3(BJ)": 4.15, "r²SCAN-D4": 4.07, "B2GP-PLYP-D3(BJ)": 4.17, "CCSD(T)": 4.14}], "agreement": {"margin": 0.05, "all methods": {"on_each_member's_sign": {"agree": 18, "disagree": 0}, "on_each_pair's_order": {"agree": 84, "disagree": 0, "too_close_to_tell": 69}}, "PBE0-D3(BJ) against ωB97M-V": {"on_each_member's_sign": {"agree": 18, "disagree": 0}, "on_each_pair's_order": {"agree": 85, "disagree": 0, "too_close_to_tell": 68}, "mean_difference": -0.03, "mean_absolute_difference_as_percent_of_the_mean_size": 0.7, "mean_absolute_difference_in_changes_between_members_as_percent_of_their_mean_size": 33.0}, "r²SCAN-D4 against ωB97M-V": {"on_each_member's_sign": {"agree": 18, "disagree": 0}, "on_each_pair's_order": {"agree": 85, "disagree": 0, "too_close_to_tell": 68}, "mean_difference": -0.0894, "mean_absolute_difference_as_percent_of_the_mean_size": 2.1, "mean_absolute_difference_in_changes_between_members_as_percent_of_their_mean_size": 51.2}, "B2GP-PLYP-D3(BJ) against ωB97M-V": {"on_each_member's_sign": {"agree": 18, "disagree": 0}, "on_each_pair's_order": {"agree": 92, "disagree": 0, "too_close_to_tell": 61}, "mean_difference": -0.0111, "mean_absolute_difference_as_percent_of_the_mean_size": 0.4, "mean_absolute_difference_in_changes_between_members_as_percent_of_their_mean_size": 27.0}, "CCSD(T) against ωB97M-V": {"on_each_member's_sign": {"agree": 18, "disagree": 0}, "on_each_pair's_order": {"agree": 93, "disagree": 0, "too_close_to_tell": 60}, "mean_difference": -0.0367, "mean_absolute_difference_as_percent_of_the_mean_size": 0.9, "mean_absolute_difference_in_changes_between_members_as_percent_of_their_mean_size": 18.5}}}]}